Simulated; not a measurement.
{"material": "amorphous SiO₂/largely crystalline HfO₂ with an oxide layer of 50% Ag and 50% Sr, at 10.9×10¹⁴ cations/cm²", "family": "thinner and thicker dipole layers between amorphous silica and largely crystalline hafnia", "design": {"dopant": "Ag", "codopant": "Sr", "share": 50, "cations": 12}, "added_cations_1e14_per_cm2": {"Ag": 5.44, "Sr": 5.44}, "method": "Learned potentials made this structure. NEP89 quenched the two films, and PET-MAD relaxed them, and then, with every mass set to 25 u, melted the middle of the stack at 5000 K, held it at 3200 K for 4.5 ps, cooled it to 1400 K in 9 ps and then to 100 K, and relaxed it. r²SCAN at 500 eV (PAW, Γ point, dipole correction) then relaxed it for up to 12 steps, towards 0.12 eV/Å. Atoms tagged 0 stayed where the potentials put them, and those tagged 2 moved as one body. The undoped stacks' and crystalline oxides' values were calculated beforehand in the DFT code, with the same PAW files. A threshold shift is the vacuum step of a blank, which is the same stack with a layer of HfO₂, less this stack's. The blank's layer has as many cations as this one. What HSE06 adds to the blank is taken from a blank with eight. No cell was tested for whether bonds still join the silica to the hafnia.", "check_against_measurements": "At this dose the method failed its check. With La, Al and Y, mean shifts from the blank were 0.37 V off, where predicting no shift gives 0.29, though the three came out in the measured order. From the stack with no layer, which wasn't the check's zero, they were 0.20 V off. The measured values were interpolated or scaled from other doses, and the other elements and quantities are unchecked at this one. No measured shift was compared for Ag. Measured with Sr alone, in other stacks: the most negative of five caps of unknown dose (Kirsch et al., Applied Physics Letters, 2008), whose shifts were 0.25 to 0.6 V in size (Sivasubramani et al., VLSI Symposium 2007).", "limits": "There is no silicon channel, gate metal or fixed charge, and the layer was put at the interface by hand. The potentials have no explicit long-range electrostatics. PET-MAD's energies favour large dipoles more than r²SCAN's do, so it probably exaggerates differences between layers. The slab's free faces can set its gap. The melt's height is fixed by an assumed volume for each oxide, which the added thickness mostly repeats.", "note": "This is one small glass. Its step scatters from glass to glass by 0.6 to 1.2 V, depending on the layer, so only the mean of many is a prediction. A state's shares are as the DFT code divides it among the atoms, and another division would give other shares.", "zero_of_the_shifts": "The blank only adds HfO₂ to HfO₂, which should shift nothing, yet its vacuum step lies 0.41 ± 0.05 V from that of the stack with no layer, for an unknown cause. So the zero of these shifts is unsure by about that much, and those from the blank were mostly more negative than the measured ones.", "threshold_shift_of_all_cells_V": {"mean": -1.502, "standard_error": 0.084, "cells": 121, "mean_from_the_stack_with_no_layer": -1.075}, "r2SCAN": {"vacuum_step_hafnia_less_silica_eV": 0.009, "slab_gap_eV": 2.531, "highest_filled_state_shares": {"Si": 0.01, "O": 0.52, "Hf": 0.01, "Ag": 0.44, "Sr": 0.01}, "lowest_empty_state_shares": {"Si": 0.05, "O": 0.43, "Hf": 0.02, "Ag": 0.46, "Sr": 0.04}, "threshold_shift_V": -1.733, "largest_force_left_eV_per_angstrom": 0.118, "dopants": {"Ag": {"effective_coordination_number": 2.85, "oxygen_bond_angstrom": 2.287, "share_of_its_oxygens_on_Si": 0.88, "share_of_its_oxygens_on_Hf": 0.12}, "Sr": {"effective_coordination_number": 5.09, "oxygen_bond_angstrom": 2.533, "share_of_its_oxygens_on_Si": 0.54, "share_of_its_oxygens_on_Hf": 0.46}}, "Si_O_Si_bridges": 42, "oxygens_on_one_Si": 12, "O_O_bonds": 0}, "structure_from_the_learned_potentials": {"cell_angstrom": [10.5, 10.5, 30.0], "elements": "Si Si O O Si O O Si O Si Si Si O O O O Si Si O O O O Si O O O O O Si O Si O O O O O Si O Si O Si O O O O O O O O O Si O Si Si Si Si O Si O O O O O Si Si O O O O O O Si O O O O O O Hf O O O O O Hf O O Hf O Hf O O Hf O O O Hf Hf O Hf Hf O O Hf O O O O Hf Hf O Hf Hf Hf O O O O Hf O O O O O O O Hf O Hf Hf O O Hf O O O O Hf Hf Hf O Hf O O O O Ag O Sr Sr O Sr Ag Sr O O O Ag Ag Ag O Sr O Sr Ag", "tags": "100111101110010111010010101001011010100111000111111010001110000100111010112212212112222221111121121222211212222121211112221111112122212121211122111111111111111111111", "positions_angstrom": [[0.455, 7.132, 15.189], [10.06, 7.42, 6.368], [2.42, 7.739, 7.507], [3.628, 8.357, 9.929], [8.174, 1.734, 15.114], [0.741, 3.429, 9.576], [6.582, 3.884, 10.556], [6.4, 3.985, 6.915], [6.565, 0.51, 11.065], [2.22, 0.125, 12.247], [10.297, 1.531, 12.795], [7.18, 6.887, 6.062], [9.618, 8.591, 7.42], [7.01, 7.062, 13.585], [2.889, 2.609, 8.431], [0.446, 9.528, 9.84], [10.413, 3.988, 10.813], [7.826, 3.622, 9.56], [6.654, 5.325, 5.972], [0.488, 5.325, 11.52], [2.307, 5.9, 5.711], [6.117, 7.909, 5.331], [5.318, 4.814, 10.868], [0.992, 3.598, 6.905], [4.104, 3.987, 10.138], [8.722, 7.001, 5.502], [9.32, 8.216, 11.671], [6.251, 1.048, 8.478], [8.091, 9.01, 7.785], [8.252, 2.049, 9.594], [3.432, 8.661, 8.357], [2.252, 0.699, 10.675], [1.371, 1.244, 13.082], [0.709, 1.144, 8.352], [10.094, 2.909, 11.979], [4.889, 4.062, 7.484], [1.796, 5.605, 12.52], [2.571, 5.163, 8.185], [4.986, 8.916, 5.956], [2.764, 6.537, 11.594], [1.536, 0.095, 9.295], [1.304, 9.265, 12.225], [0.806, 8.001, 5.464], [0.138, 6.085, 7.129], [6.625, 2.439, 6.333], [9.884, 5.975, 15.642], [9.699, 0.283, 11.901], [1.715, 7.603, 16.112], [1.134, 6.495, 13.735], [8.999, 4.514, 10.225], [4.069, 7.259, 11.006], [2.778, 10.134, 8.349], [10.386, 9.33, 11.382], [1.266, 2.675, 8.24], [3.678, 4.028, 8.551], [6.469, 0.862, 6.854], [5.112, 6.282, 10.187], [5.511, 6.568, 13.341], [7.893, 3.33, 15.244], [7.447, 4.266, 8.114], [7.717, 10.283, 6.798], [4.834, 8.659, 7.562], [3.55, 8.438, 5.27], [7.303, 0.676, 9.675], [1.484, 5.181, 6.959], [7.299, 7.582, 7.548], [3.619, 10.303, 12.907], [7.988, 9.726, 9.255], [9.63, 1.574, 14.253], [5.354, 0.035, 5.929], [4.904, 7.766, 12.318], [2.321, 7.546, 5.892], [5.085, 0.646, 20.255], [5.32, 5.824, 18.973], [3.707, 4.299, 24.679], [6.153, 7.793, 24.727], [5.105, 7.955, 20.31], [6.472, 6.041, 22.915], [7.589, 0.793, 23.195], [10.362, 0.775, 20.674], [3.752, 6.038, 22.719], [2.605, 0.741, 21.089], [2.595, 7.778, 21.099], [9.006, 9.541, 22.718], [7.59, 4.292, 23.201], [8.96, 7.793, 24.676], [3.706, 0.794, 24.67], [2.341, 7.79, 23.196], [6.148, 0.789, 24.72], [1.383, 4.384, 19.394], [2.175, 4.2, 17.397], [0.145, 9.536, 18.817], [9.084, 9.587, 20.53], [7.907, 5.865, 18.996], [8.954, 0.795, 24.671], [7.81, 9.301, 19.005], [1.286, 7.837, 19.441], [10.254, 6.041, 24.304], [6.127, 7.803, 17.218], [2.341, 4.292, 23.201], [5.006, 9.539, 24.298], [6.471, 2.543, 22.913], [1.226, 9.542, 22.917], [6.532, 4.263, 19.485], [5.095, 2.859, 18.682], [6.152, 4.288, 24.73], [0.164, 6.059, 19.0], [9.0, 2.546, 22.719], [5.003, 6.04, 24.306], [2.338, 0.793, 23.199], [3.751, 2.549, 22.72], [9.239, 6.045, 20.603], [7.592, 7.791, 23.2], [4.166, 2.395, 20.64], [1.222, 6.04, 22.91], [7.913, 0.824, 21.016], [7.124, 0.789, 14.352], [7.845, 7.689, 21.043], [9.224, 2.534, 20.539], [8.958, 4.299, 24.676], [3.754, 9.539, 22.714], [1.221, 2.542, 22.909], [2.646, 2.518, 19.387], [2.669, 6.25, 19.088], [7.965, 2.908, 18.934], [10.022, 8.391, 14.776], [1.369, 0.77, 19.316], [10.344, 4.302, 20.827], [10.253, 9.54, 24.306], [4.0, 6.05, 20.587], [0.903, 7.789, 24.726], [0.897, 0.793, 24.728], [5.003, 2.542, 24.305], [2.592, 4.478, 21.029], [0.901, 4.289, 24.727], [7.818, 4.314, 21.099], [3.71, 7.792, 24.669], [3.93, 9.561, 20.651], [10.252, 2.542, 24.303], [6.709, 7.579, 19.06], [1.964, 1.09, 17.314], [3.284, 2.598, 17.385], [6.477, 9.54, 22.907], [9.0, 6.043, 22.718], [8.618, 1.18, 16.573], [5.403, 5.139, 12.453], [2.962, 8.483, 14.25], [2.659, 9.474, 19.118], [7.388, 9.487, 12.759], [6.811, 0.877, 18.301], [10.356, 7.852, 20.816], [3.888, 6.555, 16.924], [5.991, 4.378, 15.159], [0.074, 10.223, 16.256], [4.53, 2.509, 15.857], [2.386, 4.2, 12.853], [4.628, 6.313, 14.646], [3.429, 3.392, 14.36], [4.562, 1.462, 10.838], [4.967, 1.064, 14.06], [5.138, 4.198, 20.953], [9.441, 3.978, 17.042], [0.178, 2.649, 18.951], [9.121, 6.231, 13.002], [7.88, 7.116, 16.106]]}, "structure_after_r2SCAN": {"cell_angstrom": [10.5, 10.5, 30.0], "elements": "Si Si O O Si O O Si O Si Si Si O O O O Si Si O O O O Si O O O O O Si O Si O O O O O Si O Si O Si O O O O O O O O O Si O Si Si Si Si O Si O O O O O Si Si O O O O O O Si O O O O O O Hf O O O O O Hf O O Hf O Hf O O Hf O O O Hf Hf O Hf Hf O O Hf O O O O Hf Hf O Hf Hf Hf O O O O Hf O O O O O O O Hf O Hf Hf O O Hf O O O O Hf Hf Hf O Hf O O O O Ag O Sr Sr O Sr Ag Sr O O O Ag Ag Ag O Sr O Sr Ag", "tags": "100111101110010111010010101001011010100111000111111010001110000100111010112212212112222221111121121222211212222121211112221111112122212121211122111111111111111111111", "positions_angstrom": [[0.506, 7.16, 15.066], [10.06, 7.42, 6.368], [2.42, 7.739, 7.507], [3.656, 8.353, 9.916], [8.207, 1.724, 15.028], [0.737, 3.452, 9.546], [6.564, 3.83, 10.518], [6.4, 3.985, 6.915], [6.588, 0.513, 11.068], [2.22, 0.066, 12.201], [10.319, 1.486, 12.719], [7.18, 6.887, 6.062], [9.618, 8.591, 7.42], [7.04, 7.053, 13.517], [2.889, 2.609, 8.431], [0.46, 9.482, 9.782], [10.41, 3.982, 10.793], [7.829, 3.602, 9.552], [6.654, 5.325, 5.972], [0.494, 5.318, 11.48], [2.307, 5.9, 5.711], [6.117, 7.909, 5.331], [5.334, 4.805, 10.834], [0.992, 3.598, 6.905], [4.1, 3.997, 10.128], [8.722, 7.001, 5.502], [9.324, 8.169, 11.604], [6.251, 1.048, 8.478], [8.091, 9.01, 7.785], [8.268, 2.034, 9.565], [3.432, 8.661, 8.357], [2.251, 0.68, 10.649], [1.384, 1.183, 13.038], [0.709, 1.144, 8.352], [10.115, 2.876, 11.926], [4.889, 4.062, 7.484], [1.824, 5.593, 12.448], [2.571, 5.163, 8.185], [4.986, 8.916, 5.956], [2.796, 6.469, 11.484], [1.53, 0.084, 9.28], [1.311, 9.211, 12.158], [0.806, 8.001, 5.464], [0.138, 6.085, 7.129], [6.625, 2.439, 6.333], [9.963, 5.984, 15.52], [9.73, 0.249, 11.81], [1.757, 7.683, 15.982], [1.196, 6.516, 13.639], [8.987, 4.506, 10.219], [4.1, 7.236, 10.971], [2.778, 10.134, 8.349], [10.394, 9.278, 11.321], [1.266, 2.675, 8.24], [3.678, 4.028, 8.551], [6.469, 0.862, 6.854], [5.161, 6.276, 10.147], [5.543, 6.541, 13.305], [7.963, 3.33, 15.084], [7.447, 4.266, 8.114], [7.717, 10.283, 6.798], [4.834, 8.659, 7.562], [3.55, 8.438, 5.27], [7.307, 0.676, 9.672], [1.484, 5.181, 6.959], [7.299, 7.582, 7.548], [3.63, 10.233, 12.837], [7.983, 9.722, 9.249], [9.637, 1.52, 14.157], [5.354, 0.035, 5.929], [4.898, 7.73, 12.302], [2.321, 7.546, 5.892], [5.182, 0.718, 20.085], [5.429, 5.887, 18.817], [3.84, 4.352, 24.507], [6.285, 7.846, 24.555], [5.215, 8.019, 20.137], [6.605, 6.095, 22.743], [7.722, 0.847, 23.023], [10.482, 0.834, 20.508], [3.884, 6.091, 22.547], [2.721, 0.798, 20.912], [2.721, 7.838, 20.93], [9.138, 9.594, 22.546], [7.722, 4.346, 23.029], [9.092, 7.847, 24.504], [3.839, 0.847, 24.498], [2.473, 7.844, 23.025], [6.28, 0.842, 24.548], [1.49, 4.433, 19.24], [2.276, 4.247, 17.221], [0.248, 9.584, 18.664], [9.209, 9.643, 20.355], [8.017, 5.924, 18.827], [9.086, 0.849, 24.499], [7.936, 9.353, 18.834], [1.394, 7.889, 19.299], [10.386, 6.094, 24.132], [6.203, 7.911, 17.071], [2.473, 4.346, 23.029], [5.138, 9.592, 24.126], [6.604, 2.597, 22.741], [1.358, 9.595, 22.745], [6.645, 4.325, 19.32], [5.18, 2.942, 18.511], [6.284, 4.342, 24.558], [0.273, 6.118, 18.845], [9.132, 2.6, 22.547], [5.136, 6.093, 24.134], [2.47, 0.846, 23.027], [3.883, 2.602, 22.548], [9.354, 6.1, 20.43], [7.725, 7.844, 23.028], [4.263, 2.478, 20.469], [1.354, 6.094, 22.738], [8.03, 0.881, 20.825], [7.138, 0.755, 14.325], [7.96, 7.737, 20.857], [9.327, 2.585, 20.368], [9.09, 4.352, 24.504], [3.886, 9.592, 22.542], [1.353, 2.595, 22.737], [2.737, 2.568, 19.21], [2.772, 6.297, 18.947], [8.06, 2.96, 18.765], [10.04, 8.391, 14.64], [1.485, 0.82, 19.163], [10.473, 4.355, 20.658], [10.385, 9.594, 24.134], [4.12, 6.108, 20.43], [1.035, 7.842, 24.554], [1.029, 0.846, 24.556], [5.135, 2.595, 24.134], [2.738, 4.501, 20.852], [1.033, 4.342, 24.555], [7.949, 4.368, 20.922], [3.842, 7.845, 24.497], [4.043, 9.625, 20.483], [10.384, 2.595, 24.132], [6.828, 7.643, 18.906], [2.049, 1.136, 17.141], [3.37, 2.644, 17.22], [6.609, 9.593, 22.735], [9.132, 6.097, 22.546], [8.701, 1.214, 16.482], [5.432, 5.121, 12.41], [3.032, 8.604, 14.322], [2.774, 9.524, 18.942], [7.434, 9.45, 12.75], [6.878, 0.92, 18.17], [10.474, 7.908, 20.666], [3.983, 6.628, 16.848], [6.081, 4.392, 15.156], [0.144, 10.229, 16.166], [4.657, 2.523, 15.714], [2.383, 4.173, 12.783], [4.691, 6.252, 14.614], [3.536, 3.378, 14.207], [4.58, 1.474, 10.959], [4.99, 1.003, 13.984], [5.274, 4.259, 20.801], [9.556, 3.93, 16.892], [0.272, 2.701, 18.783], [9.148, 6.198, 12.984], [7.963, 7.162, 16.009]]}, "run_times": ["melt and quench of 2 cells with the learned potential PET-MAD, 64 runs (165 atoms): 2,866 to 7,043 s each on 4 vCPUs (AMD EPYC, Intel Xeon).", "r²SCAN relaxation, 124 runs (165 atoms): 115 to 1,288 s each on 16 vCPUs (AMD EPYC, Intel Xeon).", "HSE06 single point, 4 runs (165 atoms): 513 to 999 s each on 16 vCPUs (AMD EPYC, Intel Xeon)."]}